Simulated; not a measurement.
{"formula": "Tl2BiPuS4", "space_group": "P2/m", "property": "magnetic ordering temperature, exchange couplings and magnons", "method": {"name": "r²SCAN+rVV10 fit to collinear orders' energies, with a classical Monte Carlo", "program": "The DFT code and UppASD 6.0.2", "known_error": "Our tests had too few crystals with such spins to give its error."}, "notes": ["The couplings are from the energies of collinear orders, with the relaxed crystal held. 16 runs were made, in cells of up to 32 atoms. The k-meshes have 24 to 48 points.", "The Curie–Weiss temperature is much rougher than an ordering temperature, and can have the wrong sign where couplings compete.", "With the same couplings, quantum spins S would have mean-field and Curie–Weiss temperatures (S + 1)/S times as large as these classical ones.", "The remaining notes are on the crystal's structure and ground state.", "A partly filled 5f shell has several states in r²SCAN, and a calculation can end in one that is up to 0.1 eV per atom above the lowest, with another gap and another ranking of the magnetic orders.", "r²SCAN puts the filled 5f levels of plutonium too high and the empty ones too low, so the real gap may be much wider than r²SCAN's.", "The ground state's two gaps alone don't show whether spin–orbit coupling has inverted the bands.", "With spin–orbit coupling a gap in r²SCAN+rVV10 is usually too narrow, unless the bands are inverted, so it needn't be nearer the real one than the gap without.", "r²SCAN+rVV10 can choose the wrong magnetic order, or give one to a crystal that really has none."], "caution": "Some of these results are doubtful; see the notes after them.", "structure": {"cell": {"a": 7.095, "b": 4.12, "c": 7.73, "beta": 107.94}, "sites": [["Tl", "1a", 0, 0, 0], ["Tl", "1e", 0.5, 0.5, 0], ["Bi", "1f", 0, 0.5, 0.5], ["Pu", "1g", 0.5, 0, 0.5], ["S", "2m", 0.2399, 0, 0.7086], ["S", "2n", 0.2691, 0.5, 0.2948]], "relaxed_in": "r²SCAN+rVV10", "starting_structure": "a calculated one from the Alexandria database"}, "values": {"neel_temperature_K": null}, "ground_state": {"method": "r²SCAN+rVV10", "program": "dft", "energy_above_hull_meV_per_atom": 0, "magnetic_order": "antiferromagnetic"}, "notes_on_the_results": {"notes": ["The fit is too poor for any of the figures below to be given as a value. Such a misfit comes from couplings of more than two spins, from orbitals that are filled differently in different orders, or from longer couplings than could be fitted.", "They are fitted to E = −Σ J e·e over pairs of unit vectors, so a positive J favours parallel spins. There are 5 couplings, out to 8.2 Å, which take in those of longer bonds. Of the couplings, 3 are too small to tell from none, and taken as none. The fit misses the energies by 0.30 meV per spin, where those energies span 3.9 meV per spin. The spins are Pu 5.0 μB, by the orders' net moments. Spin–orbit coupling is left out, and the functional describes the f moments of Pu badly, so what follows may be far from the truth.", "The chief couplings in meV, each with the first atom's number of such neighbours and how their spins lie: Pu–Pu −1.36 (2 at 4.12 Å, opposed), −0.43 (2 at 7.10 Å, opposed).", "All of one atom's couplings add up to: Pu +3.57 meV. In such a sum each counts as positive where it favours this order. In the model, parallel spins lie 3.6 meV per spin above this order, with the structure held.", "In the model this order is stable against every small turn, so no spiral, canting or other order lies lower.", "In a classical Monte Carlo (UppASD) it orders at 5.1 K, against 14 K in mean field. In one direction its order has next to no stiffness, since its layers or chains are hardly coupled or since couplings cancel, and a lone layer or chain of such spins never quite orders. So the Monte Carlo's figure is only an estimate: the temperature at which the order spreads across the finite sample that was simulated, or across one of its layers. Whether and where the real crystal orders would depend on its anisotropy and on quantum fluctuations, which are left out. The Curie–Weiss temperature is −14 K for these classical spins.", "Magnons, by UppASD's linear spin-wave theory without anisotropy: their band is 1.4 meV wide, and long waves travel at 0.78 km/s in the fastest direction. The long waves' speed in the slowest direction couldn't be settled.", "The remaining notes are on the crystal's structure and ground state.", "The ground state's moments on plutonium are the spins alone, without the orbital moments that spin–orbit coupling brings. The real moments on plutonium, and their order, may be quite different, or they may vanish."]}, "run_times": {"this_property": ["r²SCAN+rVV10 single point, 16 runs (spin-polarised): from 25 s (16 atoms, 48 k-points) to 3.3 min (32 atoms, 24 k-points) on 16 vCPUs, summing to 19 min.", "UppASD, classical Heisenberg Monte Carlo temperature scan with the model's ground state and spin waves (2 spins and 4 couplings per cell, supercells of some thousands of spins): 22 s on 16 vCPUs (AMD EPYC).", "Together these used 5.1 vCPU-hours."]}}